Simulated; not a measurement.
{"material": "amorphous Ti₆₃Nb₂₄La₁₃ oxide", "nominal_atomic_percent": {"La": 4.26, "Nb": 7.86, "O": 67.27, "Ti": 20.62}, "how_its_cells_were_made": "The learned potential PET-MAD-S 1.6 cooled 6 melts of about 99 atoms (starting temperature 2800 to 3600 K) at 61 to 79 K/ps, with its pressure corrected to DFT's, to 45% of their starting temperature, and then to 300 K in a few ps. VASP, in r²SCAN+rVV10 without spin, then relaxed each glass's atoms and volume at 0 K. Springs kept the hot anions from pairing. So fast a quench leaves more disorder than a real glass has, and the composition may really crystallise or unmix.", "cell": "Number 3 of 6. One cell's values scatter about the glass's.", "atoms_in_the_cell": {"La": 4, "Nb": 8, "O": 66, "Ti": 20}, "structure": {"method": "A learned potential's quench, last relaxed in r²SCAN+rVV10 by our DFT code.", "cubic_cell_side_angstrom": 10.708, "positions_angstrom": {"La": [[4.58, 8.74, 10.02], [8.16, 2.2, 7.31], [10.19, 5.05, 9.88], [3.65, 8.76, 3.63]], "Nb": [[2.33, 5.7, 6.71], [9.88, 1.7, 1.78], [0.24, 10.42, 9.34], [2.14, 9.11, 6.73], [0.99, 2.63, 7.55], [7.27, 6.31, 1.27], [5.54, 5.34, 8.02], [1.88, 2.16, 0.12]], "O": [[0.38, 0.73, 0.69], [4.1, 0.28, 3.14], [1.82, 3.48, 3.45], [3.09, 1.61, 1.47], [0.29, 8.46, 2.43], [1.13, 6.18, 0.73], [8.28, 9.69, 1.35], [6.03, 3.96, 9.42], [6.29, 6.97, 8.5], [3.11, 5.76, 2.96], [10.32, 4.02, 7.46], [0.37, 9.39, 7.72], [2.31, 1.15, 7.12], [4.16, 5.52, 9.48], [9.16, 10.54, 9.75], [8.46, 6.96, 10.54], [2.49, 3.9, 7.11], [5.63, 10.62, 0.66], [6.58, 1.16, 3.24], [4.55, 0.16, 8.5], [8.07, 4.55, 0.79], [8.48, 9.01, 4.45], [1.9, 0.64, 9.6], [1.0, 5.29, 5.44], [7.38, 2.95, 5.06], [5.12, 2.4, 7.47], [7.0, 1.35, 9.36], [8.7, 3.3, 9.34], [5.35, 4.38, 4.85], [3.59, 9.97, 5.84], [4.28, 5.93, 6.79], [8.86, 0.44, 5.63], [3.01, 8.5, 1.22], [0.04, 5.21, 2.9], [1.05, 6.21, 7.91], [6.91, 9.16, 9.61], [2.74, 4.05, 0.81], [8.46, 8.91, 7.52], [9.85, 2.58, 3.48], [0.35, 3.15, 1.13], [7.0, 5.49, 3.3], [10.43, 1.29, 8.05], [6.07, 0.77, 5.75], [5.15, 7.0, 3.69], [1.42, 0.86, 3.6], [1.11, 3.29, 9.39], [2.35, 7.62, 5.65], [5.98, 7.45, 0.79], [6.06, 9.24, 4.18], [4.74, 2.94, 2.96], [8.23, 1.72, 0.95], [2.94, 8.55, 8.24], [3.82, 2.01, 5.12], [7.21, 6.71, 5.61], [3.59, 2.61, 9.76], [0.57, 8.77, 10.26], [6.97, 4.54, 7.06], [8.21, 7.41, 2.58], [5.42, 5.07, 1.36], [0.53, 10.02, 5.41], [0.36, 2.44, 5.63], [9.21, 4.84, 5.23], [5.57, 2.5, 0.51], [10.14, 7.49, 5.87], [9.06, 6.33, 8.1], [9.67, 0.19, 3.07]], "Ti": [[1.74, 4.92, 2.13], [4.91, 5.2, 3.18], [7.27, 4.83, 5.13], [9.29, 9.04, 2.67], [5.62, 2.46, 4.56], [0.03, 4.07, 4.25], [7.15, 10.68, 4.56], [2.86, 1.87, 3.46], [1.3, 7.97, 0.98], [6.96, 7.54, 4.1], [4.41, 4.17, 10.7], [10.59, 0.89, 4.7], [10.08, 5.82, 6.64], [5.15, 1.74, 9.16], [5.14, 1.19, 1.88], [7.96, 7.72, 8.83], [7.49, 10.53, 10.6], [4.05, 0.93, 6.72], [7.42, 3.13, 10.55], [9.61, 9.17, 6.15]]}}, "density": {"method": "The volume that VASP's r²SCAN+rVV10 gave after the learned potential's quench.", "known_error": "It was 4% from the measured density (root mean square) in 45 oxide glasses and dense films.", "g_per_cm3": 4.48}, "thermal_conductivity": {"method": "Calculated by the harmonic theory of Allen and Feldman, in r²SCAN+rVV10 without spin, by our plane-wave PAW DFT code. That relaxed the cell's atoms again at its volume, to 0.003 eV/Å, and found its force constants by perturbation theory, at 500 eV and Γ. They were interpolated to 4×4×4 wavevectors, with the long-ranged forces of the Born charges. A mode's diffusivity sums its couplings to the others by the heat flux, and we gave that sum's delta function a Gaussian's standard deviation of 1.2 meV, which is four spacings of the lower half of the modes. The modes have Bose–Einstein statistics, and the structure is frozen at every temperature. Anharmonicity, the long free paths of sound waves, any electrons' heat and a film's interfaces are left out.", "known_error": "It usually reads low, and it failed its check on films. For about 55 bulk oxide glasses at room temperature, it gave a median 0.8 of the measured value, and 0.65 to 1.1 for eight in ten. About a quarter of those were measured as diffusivities, which we multiplied by our own heat capacities. For 19 oxide and nitride films the median was 0.8 too, but that range was 0.5 to 1.6, and it predicted the changes between one laboratory's films no better than assuming none. In–Zn and In–Ga–Zn oxides read 0.45 to 0.75, and no oxide of Hf or Zr could be checked. Other temperatures are nearly unchecked, and the cold values can be much lower still, as Si₃N₄'s was at 100 K.", "at_300_k_w_per_m_k": 0.952, "along_x_y_and_z_at_300_k_w_per_m_k": [0.933, 0.971, 0.951], "by_temperature_w_per_m_k": {"100 K": 0.445, "150 K": 0.638, "200 K": 0.779, "250 K": 0.879, "300 K": 0.952, "400 K": 1.04, "500 K": 1.09, "600 K": 1.13}}, "dielectric_response": {"method": "Perturbation theory in r²SCAN+rVV10 by our DFT code, on a shifted 2×2×2 mesh, with the ions' part from the harmonic modes at Γ. One soft mode can dominate that part in a cell.", "known_error": "These weren't themselves checked against measurements. In 356 oxide cells both constants were a median 2% above those of a method in VASP, whose static constant erred by about 25% against measured oxides. That one was 1.6 to 1.8 times too high for five of nine films with much La or Zr, and only 0.4 to 0.6 of the four highest measured constants, those of Nb₂O₅, SrTa₂O₆, LaLuO₃ and a bismuth borate.", "electronic_dielectric_constant": 5.1, "static_dielectric_constant": 30.8, "mean_born_charges_e": {"La": 4.59, "Nb": 6.2, "O": -2.61, "Ti": 5.22}}, "run_times": ["r²SCAN+rVV10 relaxation, perturbation theory with a field and Allen–Feldman sums in our DFT code (98 atoms): 559 s on 16 vCPUs (AMD EPYC)."]}